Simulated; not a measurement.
{"formula": "BiSb", "space_group": "R3m", "property": "band gap", "method": {"name": "HSE06, without phonons or spin–orbit coupling, but for the values that name the coupling", "program": "dft"}, "notes": ["HSE06's band edges were sought on its k-mesh, at points where the ground state's bands lie at or near their edges, and where its own levels pointed to a narrower gap. So a place that symmetry doesn't fix is usually taken from those bands, and is only rough.", "The change that spin–orbit coupling makes to the gap is from HSE06 made self-consistent with it.", "In our tests on 16 gaps under 4 eV, HSE06 with the coupling was 0.2 eV narrower than measured on average, and it can be 1 eV narrower in an ionic crystal.", "Coordinates of k are in the reciprocal axes of the conventional cell."], "caution": "Some of these results are doubtful; see the notes after them.", "values": {"band_gap_eV": 0.06, "gap_type": "indirect", "valence_top_at": "near k = (0.13, 0.03, 0.83)", "conduction_bottom_at": "zone-boundary point k = (0.5, 0, 0.5)", "least_direct_gap_eV": 0.45, "least_direct_gap_at": "near k = (0.04, 0.04, 1.47)", "band_gap_with_spin_orbit_eV": 0.0}, "structure": {"cell": {"a": 4.436, "c": 11.683}, "sites": [["Bi", "3a", 0, 0, 0], ["Sb", "3a", 0, 0, 0.4667]], "relaxed_in": "r²SCAN+rVV10", "starting_structure": "a calculated one from the Materials Project"}, "ground_state": {"method": "r²SCAN+rVV10", "program": "dft", "energy_above_hull_meV_per_atom": 0, "band_gap_eV": 0.0, "band_gap_with_spin_orbit_eV": 0.0, "magnetic_order": "none"}, "notes_on_the_results": {"notes": ["With the coupling, any gap is under 0.05 eV.", "The remaining notes are on the crystal's structure and ground state.", "The ground state's bands, in r²SCAN+rVV10, touch or overlap only slightly, and that functional can close a real gap."], "on_the_method": {"known_error": "In our tests on 27 semiconductors to which it gave under 1 eV, HSE06 missed the measured gap by 0.2 eV on average."}}, "run_times": {"this_property": ["HSE06 single point with band energies, 5 runs (2 atoms, 6×6×6 k-mesh): from 10 s (bands at 5 k-points) to 17 s (bands at 15 k-points) on 16 vCPUs (AMD EPYC), summing to 70 s.", "HSE06+SOC single point with band energies (2 atoms, 6×6×6 k-mesh, bands at 3 k-points): 69 s on 16 vCPUs (AMD EPYC).", "Together these used 37 vCPU-minutes."]}}